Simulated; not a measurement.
{"formula": "NbMn2Al5", "space_group": "I4/mmm", "property": "relaxed structure and formation energy", "method": {"name": "r²SCAN", "program": "dft", "known_error": "On magnetic metals in our tests, it missed measured formation enthalpies by 0.08 eV per atom and volumes by 2% on average. Its competing phases and elements may have used any of our builds. Put on one zero, their energies agreed within 0.13 meV per atom in nine of ten, but about one magnetic run in fifty ended in another state."}, "notes": ["A learned potential took the relaxation's first steps, and DFT finished it. No distortion of lower symmetry was looked for, except any that an order of spins or orbitals brings, so the crystal may be unstable against one.", "The hull is built from a list of measured and predicted phases of these elements, in the same method. Most of those were relaxed by a learned potential and then loosely by DFT, which in a few left the potential's cell as it was.", "In our tests the cohesive energies of 22 transition metals missed by 0.4 eV per atom on average, and a compound carries its elements' errors in proportion.", "The states at the Fermi level are averaged over about 0.1 eV.", "A label such as Al1 counts that element's sites, in the structure's order.", "The formation energy is relative to bcc Nb, antiferromagnetic δ-Mn (lower in r²SCAN than its usual form) and fcc Al.", "Our list of phases has no other structure of this formula, so none was compared.", "r²SCAN can give a metal moments that are too large, or that the real one lacks, and can choose the wrong order."], "structure": {"cell": {"a": 3.888, "c": 15.349}, "sites": [["Nb", "2a", 0, 0, 0], ["Mn", "4e", 0, 0, 0.2454], ["Al", "2b", 0, 0, 0.5], ["Al", "8g", 0, 0.5, 0.1369]], "relaxed_in": "r²SCAN", "before_relaxation": {"source": "a calculated one from the Alexandria database", "space_group": "I4/mmm", "cell": {"a": 3.907, "c": 15.26}, "sites": [["Nb", "2a", 0, 0, 0], ["Mn", "4e", 0, 0, 0.2454], ["Al", "2b", 0, 0, 0.5], ["Al", "8g", 0, 0.5, 0.1392]]}}, "values": {"formation_energy_eV_per_atom": -0.368, "energy_above_hull_meV_per_atom": 35, "cohesive_energy_eV_per_atom": 4.22, "band_gap_eV": 0.0, "states_at_fermi_level_per_eV_per_atom": 0.41, "unenhanced_sommerfeld_coefficient_mJ_per_K2_per_mol_of_atoms": 0.96, "density_g_per_cm3": 4.83, "volume_Å3_per_atom": 14.5, "magnetic_order": "ferromagnetic", "kind_of_order_is_decided_in_this_method": true, "net_moment_μB_per_formula_unit": 4.78, "dimensions_of_bonding": 3, "is_polar": false, "nearest_neighbours_Å": {"Mn–Al": 2.56, "Nb–Al": 2.75}, "neighbours": {"Nb": "12 Al (4 at 2.75 and 8 at 2.86 Å) [cuboctahedron]", "Mn": "8 Al (4 at 2.56 and 4 at 2.65 Å) and 4 Mn at 2.75 Å [cuboctahedron]", "Al1": "4 Nb at 2.75 Å and 8 Al at 2.86 Å [cuboctahedron]", "Al2": "4 Mn (2 at 2.56 and 2 at 2.65 Å), 6 Al (4 at 2.75 and 2 at 2.86 Å) and 2 Nb at 2.86 Å [cuboctahedron]"}, "shortest_distances_of_other_pairs_Å": {"Nb–Mn": 3.77, "Nb–Nb": 3.89}, "lowest_mixture_of_other_formulas": [{"formula": "MnAl", "space_group": "P4/mmm", "share_of_atoms": 0.5, "formation_energy_eV_per_atom": -0.324, "structure_is_from": "the Materials Project"}, {"formula": "NbAl3", "space_group": "I4/mmm", "share_of_atoms": 0.5, "formation_energy_eV_per_atom": -0.481, "structure_is_from": "the Materials Project"}], "energy_above_that_mixture_meV_per_atom": 35}, "run_times": {"relaxation_and_ground_state": ["The learned potential PET-OMat, first guess at the structure, which DFT may not use (8 atoms): 7 s on 4 vCPUs (Intel Xeon).", "r²SCAN single point, 14 runs: from 4 s (8 atoms, 400 k-points, light settings) to 18 s (8 atoms, 784 k-points, spin-polarised) on 4 vCPUs (AMD EPYC), summing to 2.4 min.", "r²SCAN single point, 13 runs (spin-polarised): from 7 s (16 atoms, 200 k-points, light settings) to 35 s (32 atoms, 196 k-points) on 16 vCPUs (AMD EPYC), summing to 3.4 min.", "r²SCAN relaxation, 4 runs (spin-polarised): from 10 s (8 atoms, 400 k-points, 7 steps) to 47 s (32 atoms, 196 k-points, 4 steps) on 16 vCPUs (AMD EPYC), summing to 2.0 min.", "r²SCAN single point (8 atoms, 400 k-points, spin-polarised, light settings): 26 s on 4 vCPUs (AMD EPYC).", "r²SCAN single point with band energies (8 atoms, 784 k-points, bands at 172 k-points, spin-polarised): 12 s on 16 vCPUs (AMD EPYC).", "Together these used 1.7 vCPU-hours."]}}